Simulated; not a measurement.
{"formula": "RbZn2P3O10", "space_group": "C2/c", "property": "relaxed structure and formation energy", "method": {"name": "r²SCAN", "program": "dft", "known_error": "On oxides and halides in our tests, it missed measured formation enthalpies by 0.07 eV per atom and volumes by 1% on average. Its competing phases and elements may have used any of our builds. Put on one zero, their energies agreed within 0.13 meV per atom in nine of ten, but about one magnetic run in fifty ended in another state."}, "notes": ["A learned potential took the relaxation's first steps, and DFT finished it. No distortion of lower symmetry was looked for, except any that an order of spins or orbitals brings, so the crystal may be unstable against one.", "The hull is built from a list of measured and predicted phases of these elements, in the same method. Most of those were relaxed by a learned potential and then loosely by DFT, which in a few left the potential's cell as it was.", "A label such as P1 counts that element's sites, in the structure's order.", "The formation energy is relative to bcc Rb, hcp Zn, black P (measured enthalpies usually start from red P or else from white P, which lies higher) and O₂ molecules.", "Our list of phases has no other structure of this formula, so none was compared.", "The gap in r²SCAN is typically 20 to 30% too narrow, by our tests."], "structure": {"cell": {"a": 12.581, "b": 9.235, "c": 9.42, "beta": 115.89}, "sites": [["Rb", "4e", 0, 0.2026, 0.25], ["Zn", "8f", 0.2312, 0.048, 0.0514], ["P", "4e", 0, 0.6002, 0.25], ["P", "8f", 0.1657, 0.1926, 0.7268], ["O", "8f", 0.0483, 0.2956, 0.6576], ["O", "8f", 0.0985, 0.4873, 0.8703], ["O", "8f", 0.1462, 0.0782, 0.8285], ["O", "8f", 0.1638, 0.1313, 0.5769], ["O", "8f", 0.2289, 0.21, 0.1821]], "relaxed_in": "r²SCAN", "before_relaxation": {"source": "a guess, made by putting other elements into another crystal's structure, and relaxing or resizing it with learned potentials", "space_group": "C2/c", "cell": {"a": 12.709, "b": 9.229, "c": 9.468, "beta": 116.22}, "sites": [["Rb", "4e", 0, 0.2028, 0.25], ["Zn", "8f", 0.2315, 0.0498, 0.0527], ["P", "4e", 0, 0.604, 0.25], ["P", "8f", 0.1647, 0.1906, 0.7258], ["O", "8f", 0.0463, 0.2916, 0.6564], ["O", "8f", 0.0992, 0.4841, 0.8676], ["O", "8f", 0.1475, 0.0766, 0.8292], ["O", "8f", 0.1623, 0.1284, 0.5766], ["O", "8f", 0.2312, 0.2104, 0.1851]]}}, "values": {"formation_energy_eV_per_atom": -2.283, "energy_above_hull_meV_per_atom": 0, "cohesive_energy_eV_per_atom": 4.92, "band_gap_eV": 5.02, "gap_is_direct": false, "least_direct_gap_eV": 5.05, "density_g_per_cm3": 3.16, "volume_Å3_per_atom": 15.38, "magnetic_order": "none", "dimensions_of_bonding": 3, "is_polar": false, "nearest_neighbours_Å": {"P–O": 1.5, "Zn–O": 1.92, "Rb–O": 2.94}, "neighbours": {"Rb": "8 O at 2.94 to 3.21 Å [2 more O at 3.72 Å]", "Zn": "4 O (2 at 1.92, 1 at 1.95 and 1 at 1.96 Å) [ZnO₄ tetrahedron, angles 101 to 117°]", "P1 and P2": "4 O at 1.50 to 1.63 Å", "O1": "2 P at 1.59 and 1.63 Å (129° apart)", "O2, O3, O4 and O5": "1 P at 1.50 to 1.52 Å, 1 Zn at 1.92 to 1.96 Å (P–O–Zn 124 to 129°) and 1 Rb at 2.94 to 3.21 Å"}, "shortest_distances_of_other_pairs_Å": {"Rb–Zn": 3.83, "Zn–Zn": 3.93}, "lowest_mixture_of_other_formulas": [{"formula": "Rb2Zn3(P2O7)2", "space_group": "P2_1", "share_of_atoms": 0.479, "formation_energy_eV_per_atom": -2.299, "structure_is_from": "the Materials Project"}, {"formula": "RbZnP3O9", "space_group": "R3", "share_of_atoms": 0.292, "formation_energy_eV_per_atom": -2.315, "structure_is_from": "OQMD"}, {"formula": "Zn2P2O7", "space_group": "Pbcm", "share_of_atoms": 0.229, "formation_energy_eV_per_atom": -2.188, "structure_is_from": "the Materials Project"}], "energy_above_that_mixture_meV_per_atom": -5}, "notes_on_the_results": {"notes": ["Through its 4 O, Zn shares corners with 4 P. Through its 4 O, P1 shares corners with 2 Zn and 2 P (P–O–P 129°). Through its 4 O, P2 shares corners with 3 Zn and 1 P (P–O–P 129°). That count leaves out Rb.", "The Zn₂P₂O₇ in the mixture lies 3 meV per atom below a measured form, which is in space group C2/c (COD 2310787).", "The relaxed crystal is itself among the listed phases, one built by analogy with a form of RbBe₂P₃O₁₀.", "No moments survive from a start with parallel spins.", "The band gap is indirect, from a point near k = (0.72, 0.06, −0.4) to Γ. The least direct gap lies at Γ. Here k is in the reciprocal axes of the conventional cell."]}, "run_times": {"relaxation_and_ground_state": ["The learned potential PET-MAD, first guess at the structure, which DFT may not use (32 atoms): 11 s on 4 vCPUs (Intel Xeon).", "r²SCAN single point, 2 runs (32 atoms): 11 s (18 k-points, spin-polarised) and 18 s (84 k-points) on 16 vCPUs (Intel Xeon).", "r²SCAN relaxation (32 atoms, 18 k-points, 6 steps): 16 s on 16 vCPUs (Intel Xeon).", "r²SCAN single point with band energies, 2 runs (32 atoms, 24 k-points): 13 s (bands at 21 k-points) and 29 s (bands at 66 k-points) on 16 vCPUs (Intel Xeon).", "Together these used 24 vCPU-minutes."]}}